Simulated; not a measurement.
{"material": "amorphous SiO₂/largely crystalline HfO₂ with an oxide layer of 50% V and 50% Y, at 3.6×10¹⁴ cations/cm²", "family": "thinner and thicker dipole layers between amorphous silica and largely crystalline hafnia", "design": {"dopant": "V", "codopant": "Y", "share": 50, "cations": 4}, "added_cations_1e14_per_cm2": {"V": 1.81, "Y": 1.81}, "method": "Learned potentials made this structure. NEP89 quenched the two films, and PET-MAD relaxed them, and then, with every mass set to 25 u, melted the middle of the stack at 5000 K, held it at 3200 K for 4.5 ps, cooled it to 1400 K in 9 ps and then to 100 K, and relaxed it. r²SCAN at 500 eV (PAW, Γ point, dipole correction) then relaxed it for up to 12 steps, towards 0.12 eV/Å. Atoms tagged 0 stayed where the potentials put them, and those tagged 2 moved as one body. The undoped stacks' and crystalline oxides' values were calculated beforehand in the DFT code, with the same PAW files. A threshold shift is the vacuum step of a blank, which is the same stack with a layer of HfO₂, less this stack's. The blank's layer has as many cations as this one. What HSE06 adds to the blank is taken from a blank with eight. No cell was tested for whether bonds still join the silica to the hafnia.", "check_against_measurements": "At this dose the method failed its check. With La, Al and Y, mean shifts from the blank were 0.165 V off, where predicting no shift gives 0.166, though the three came out in the measured order. From the stack with no layer, which wasn't the check's zero, they were 0.05 V off. The measured values were interpolated or scaled from other doses, and the other elements and quantities are unchecked at this one. No measured shift was compared for V. Measured with Y alone, in other stacks: −0.14 V for 0.1 nm of its oxide, and −0.22 V for 0.7 nm (Zheng et al., IEEE Transactions on Electron Devices, 2022).", "limits": "There is no silicon channel, gate metal or fixed charge, and the layer was put at the interface by hand. The potentials have no explicit long-range electrostatics. PET-MAD's energies favour large dipoles more than r²SCAN's do, so it probably exaggerates differences between layers. The slab's free faces can set its gap. The melt's height is fixed by an assumed volume for each oxide, which the added thickness mostly repeats.", "note": "This is one small glass. Its step scatters from glass to glass by 0.6 to 1.2 V, depending on the layer, so only the mean of many is a prediction. A state's shares are as the DFT code divides it among the atoms, and another division would give other shares.", "zero_of_the_shifts": "The blank only adds HfO₂ to HfO₂, which should shift nothing, yet its vacuum step lies 0.21 ± 0.05 V from that of the stack with no layer, for an unknown cause. So the zero of these shifts is unsure by about that much, and those from the blank were mostly more negative than the measured ones. This layer's mean shift is negative from the blank and positive from the stack with no layer, so the calculation doesn't show which way it moves a threshold.", "threshold_shift_of_all_cells_V": {"mean": -0.202, "standard_error": 0.075, "cells": 128, "mean_from_the_stack_with_no_layer": 0.011}, "r2SCAN": {"vacuum_step_hafnia_less_silica_eV": -2.389, "slab_gap_eV": 3.133, "highest_filled_state_shares": {"O": 0.95, "Si": 0.0, "Hf": 0.04, "V": 0.01, "Y": 0.0}, "lowest_empty_state_shares": {"O": 0.28, "Si": 0.01, "Hf": 0.02, "V": 0.68, "Y": 0.01}, "threshold_shift_V": 0.846, "largest_force_left_eV_per_angstrom": 0.087, "dopants": {"V": {"effective_coordination_number": 3.84, "oxygen_bond_angstrom": 1.706, "share_of_its_oxygens_on_Si": 0.38, "share_of_its_oxygens_on_Hf": 0.38}, "Y": {"effective_coordination_number": 4.82, "oxygen_bond_angstrom": 2.216, "share_of_its_oxygens_on_Si": 0.44, "share_of_its_oxygens_on_Hf": 0.56}}, "Si_O_Si_bridges": 42, "oxygens_on_one_Si": 12, "O_O_bonds": 0}, "structure_from_the_learned_potentials": {"cell_angstrom": [10.5, 10.5, 28.0], "elements": "O Si Si Si O O O Si O O O O O O O Si O O Si Si O O Si O O Si O O Si O Si O Si O Si O O O Si O O O O O Si Si O O O Si O O O O Si O O Si O O O O O Si O Si O Si Si Si O O O O O Hf O Hf O O Hf Hf Hf Hf Hf O O O Hf O O O O Hf O Hf O O O O O O O O O O O O O Hf O Hf Hf O Hf Hf O O O O Hf Hf O O O Hf O O Hf O Hf Hf Hf O O O Hf O O O O Hf O O O O O V O O O Y Y O O V", "tags": "111010100110101011000100100011101000011111101111011010101000010100111010111121111111212121222221221212221222122122211111211122211122221122122121111111111111", "positions_angstrom": [[4.488, 7.15, 12.658], [6.14, 9.182, 10.342], [3.661, 7.728, 11.346], [6.634, 8.382, 7.385], [5.757, 2.172, 12.5], [3.826, 2.789, 8.7], [7.361, 8.783, 11.346], [9.465, 2.589, 8.152], [0.504, 2.255, 7.688], [7.041, 6.976, 13.489], [9.826, 7.998, 10.739], [0.215, 10.23, 7.646], [4.783, 8.305, 10.317], [9.564, 5.928, 5.965], [5.617, 0.101, 10.959], [0.152, 10.073, 6.01], [10.481, 1.818, 12.171], [7.286, 3.896, 11.097], [8.408, 1.641, 5.716], [4.251, 2.934, 7.16], [5.741, 6.997, 7.386], [4.032, 0.568, 13.339], [5.97, 5.375, 7.307], [7.142, 5.053, 6.244], [6.286, 6.254, 11.018], [5.689, 0.572, 5.978], [8.088, 7.968, 6.841], [10.138, 7.206, 8.275], [10.169, 1.307, 10.696], [2.959, 6.458, 10.596], [7.136, 5.205, 10.127], [8.391, 1.663, 7.35], [3.542, 3.05, 10.241], [6.766, 9.087, 8.827], [2.854, 0.858, 6.023], [1.548, 0.157, 5.351], [4.211, 0.313, 5.308], [1.05, 0.887, 9.875], [9.86, 6.736, 9.772], [7.592, 5.296, 15.499], [4.712, 3.947, 10.89], [9.544, 9.171, 12.99], [2.174, 3.867, 10.411], [4.683, 4.481, 6.86], [7.164, 6.844, 15.106], [1.723, 7.266, 15.978], [1.205, 8.362, 14.881], [9.393, 2.383, 9.744], [3.076, 2.492, 6.098], [5.915, 3.657, 11.939], [0.456, 5.698, 10.278], [6.43, 4.784, 8.743], [8.478, 5.95, 9.774], [9.149, 4.119, 7.756], [5.878, 6.343, 12.582], [2.651, 0.53, 7.634], [2.849, 0.189, 15.626], [9.586, 7.378, 6.742], [9.504, 0.503, 5.317], [8.792, 3.213, 5.317], [6.974, 1.133, 5.127], [3.534, 1.655, 11.052], [6.045, 9.573, 6.472], [4.737, 1.023, 11.946], [5.433, 1.809, 7.014], [8.686, 4.574, 6.262], [9.174, 0.031, 10.75], [8.95, 9.117, 11.491], [1.847, 5.351, 10.955], [1.196, 0.878, 8.267], [5.681, 7.006, 15.717], [10.424, 8.464, 5.845], [6.264, 5.557, 18.181], [1.318, 7.727, 19.279], [0.511, 0.507, 14.752], [3.993, 1.802, 15.221], [10.162, 1.228, 21.058], [3.038, 3.516, 18.583], [4.848, 7.86, 19.082], [7.606, 2.897, 14.278], [7.365, 0.623, 16.548], [1.234, 0.858, 16.699], [10.167, 3.28, 18.593], [6.123, 9.565, 18.873], [6.662, 5.007, 22.446], [1.402, 2.373, 19.267], [4.913, 8.959, 22.811], [10.286, 2.253, 16.866], [4.913, 7.591, 21.34], [1.094, 4.779, 18.588], [3.157, 3.757, 20.861], [6.661, 6.475, 21.052], [10.165, 3.756, 20.864], [10.161, 5.006, 22.449], [3.159, 1.227, 21.055], [9.737, 9.608, 18.84], [4.908, 3.71, 22.811], [1.414, 8.956, 22.812], [4.4, 10.424, 18.745], [10.16, 6.475, 21.056], [5.167, 3.663, 15.492], [1.413, 3.709, 22.823], [1.41, 0.898, 22.873], [8.411, 0.902, 22.872], [8.413, 0.315, 14.956], [8.408, 6.154, 22.87], [6.668, 3.754, 20.863], [4.912, 0.9, 22.865], [7.29, 2.813, 16.982], [4.912, 2.341, 21.34], [6.669, 9.004, 20.857], [9.668, 9.179, 14.972], [1.411, 7.59, 21.338], [1.41, 6.152, 22.87], [8.412, 7.593, 21.338], [10.344, 6.343, 18.554], [4.98, 2.926, 19.121], [0.313, 4.028, 14.57], [2.834, 3.247, 14.136], [8.414, 2.542, 19.322], [10.161, 10.253, 22.444], [2.908, 9.07, 18.73], [2.925, 7.871, 16.985], [8.856, 7.833, 19.089], [3.163, 6.476, 21.056], [6.664, 10.256, 22.442], [10.164, 9.005, 20.856], [8.358, 7.821, 15.523], [6.849, 3.815, 18.76], [8.001, 0.063, 18.679], [1.411, 2.343, 21.347], [8.413, 2.345, 21.345], [3.16, 10.252, 22.442], [8.416, 3.71, 22.822], [2.622, 8.805, 11.866], [2.316, 5.94, 15.224], [3.16, 5.005, 22.447], [6.665, 1.227, 21.053], [5.688, 1.086, 15.755], [4.913, 6.152, 22.873], [8.415, 8.959, 22.814], [4.797, 6.575, 17.412], [3.161, 9.004, 20.856], [2.792, 2.352, 16.915], [8.924, 4.916, 18.44], [10.044, 9.836, 16.905], [1.694, 5.277, 12.576], [1.814, 4.59, 14.167], [6.491, 9.387, 17.014], [1.37, 10.304, 18.485], [5.749, 4.788, 13.092], [9.689, 2.126, 14.117], [2.122, 9.946, 13.569], [3.566, 5.128, 17.656], [0.364, 6.915, 16.773], [6.835, 3.728, 15.483]]}, "structure_after_r2SCAN": {"cell_angstrom": [10.5, 10.5, 28.0], "elements": "O Si Si Si O O O Si O O O O O O O Si O O Si Si O O Si O O Si O O Si O Si O Si O Si O O O Si O O O O O Si Si O O O Si O O O O Si O O Si O O O O O Si O Si O Si Si Si O O O O O Hf O Hf O O Hf Hf Hf Hf Hf O O O Hf O O O O Hf O Hf O O O O O O O O O O O O O Hf O Hf Hf O Hf Hf O O O O Hf Hf O O O Hf O O Hf O Hf Hf Hf O O O Hf O O O O Hf O O O O O V O O O Y Y O O V", "tags": "111010100110101011000100100011101000011111101111011010101000010100111010111121111111212121222221221212221222122122211111211122211122221122122121111111111111", "positions_angstrom": [[4.584, 7.002, 12.711], [6.193, 9.098, 10.362], [3.762, 7.583, 11.402], [6.634, 8.382, 7.385], [5.835, 2.07, 12.494], [3.826, 2.789, 8.7], [7.435, 8.701, 11.338], [9.465, 2.589, 8.152], [0.504, 2.255, 7.688], [7.117, 6.854, 13.567], [9.896, 7.913, 10.766], [0.215, 10.23, 7.646], [4.871, 8.169, 10.37], [9.564, 5.928, 5.965], [5.647, -0.016, 11.016], [0.152, 10.073, 6.01], [10.497, 1.787, 12.182], [7.322, 3.781, 11.035], [8.408, 1.641, 5.716], [4.251, 2.934, 7.16], [5.741, 6.997, 7.386], [4.093, 0.494, 13.385], [5.97, 5.375, 7.307], [7.142, 5.053, 6.244], [6.399, 6.159, 11.072], [5.689, 0.572, 5.978], [8.088, 7.968, 6.841], [10.138, 7.206, 8.275], [10.195, 1.275, 10.7], [3.053, 6.323, 10.655], [7.198, 5.128, 10.116], [8.391, 1.663, 7.35], [3.576, 2.968, 10.258], [6.766, 9.087, 8.827], [2.854, 0.858, 6.023], [1.548, 0.157, 5.351], [4.211, 0.313, 5.308], [1.076, 0.881, 9.877], [9.922, 6.673, 9.763], [7.711, 5.12, 15.538], [4.74, 3.864, 10.924], [9.581, 9.07, 13.021], [2.196, 3.755, 10.472], [4.683, 4.481, 6.86], [7.257, 6.671, 15.175], [1.794, 7.065, 16.055], [1.272, 8.187, 14.988], [9.4, 2.338, 9.744], [3.076, 2.492, 6.098], [5.977, 3.55, 11.919], [0.554, 5.659, 10.246], [6.43, 4.784, 8.743], [8.561, 5.847, 9.79], [9.149, 4.119, 7.756], [5.984, 6.212, 12.63], [2.651, 0.53, 7.634], [2.955, -0.005, 15.687], [9.586, 7.378, 6.742], [9.504, 0.503, 5.317], [8.792, 3.213, 5.317], [6.974, 1.133, 5.127], [3.599, 1.564, 11.056], [6.045, 9.573, 6.472], [4.783, 0.938, 11.974], [5.433, 1.809, 7.014], [8.686, 4.574, 6.262], [9.249, -0.038, 10.78], [9.02, 9.04, 11.501], [1.898, 5.252, 10.985], [1.196, 0.878, 8.267], [5.787, 6.805, 15.82], [10.424, 8.464, 5.845], [6.339, 5.274, 18.232], [1.406, 7.463, 19.377], [0.597, 0.324, 14.804], [4.086, 1.641, 15.292], [10.242, 0.938, 21.153], [3.109, 3.256, 18.677], [4.943, 7.553, 19.149], [7.7, 2.716, 14.34], [7.454, 0.426, 16.65], [1.327, 0.627, 16.76], [10.244, 3.018, 18.701], [6.235, 9.247, 18.942], [6.742, 4.717, 22.541], [1.472, 2.089, 19.357], [4.994, 8.669, 22.906], [10.391, 2.033, 16.959], [4.994, 7.301, 21.436], [1.183, 4.518, 18.732], [3.238, 3.466, 20.956], [6.742, 6.184, 21.147], [10.246, 3.466, 20.959], [10.242, 4.715, 22.544], [3.24, 0.937, 21.15], [9.837, 9.327, 18.902], [4.989, 3.419, 22.906], [1.495, 8.665, 22.907], [4.521, 10.123, 18.87], [10.241, 6.185, 21.151], [5.283, 3.494, 15.543], [1.494, 3.418, 22.918], [1.491, 0.608, 22.968], [8.492, 0.612, 22.967], [8.486, 0.153, 15.048], [8.488, 5.863, 22.965], [6.749, 3.464, 20.958], [4.993, 0.61, 22.96], [7.402, 2.62, 17.058], [4.993, 2.05, 21.435], [6.75, 8.714, 20.952], [9.732, 9.018, 15.0], [1.492, 7.3, 21.433], [1.491, 5.862, 22.965], [8.493, 7.302, 21.433], [10.435, 6.073, 18.647], [5.06, 2.664, 19.211], [0.398, 3.86, 14.609], [2.927, 3.107, 14.197], [8.491, 2.264, 19.413], [10.242, 9.962, 22.539], [2.997, 8.794, 18.82], [3.006, 7.638, 17.06], [8.941, 7.562, 19.172], [3.244, 6.186, 21.151], [6.744, 9.965, 22.537], [10.244, 8.714, 20.952], [8.457, 7.647, 15.594], [6.924, 3.55, 18.855], [8.105, -0.223, 18.805], [1.491, 2.053, 21.442], [8.494, 2.054, 21.44], [3.241, 9.962, 22.537], [8.497, 3.42, 22.917], [2.726, 8.66, 11.94], [2.393, 5.759, 15.272], [3.241, 4.714, 22.542], [6.746, 0.936, 21.148], [5.766, 0.917, 15.878], [4.994, 5.862, 22.968], [8.496, 8.668, 22.909], [4.869, 6.294, 17.477], [3.241, 8.714, 20.95], [2.878, 2.126, 16.991], [9.008, 4.658, 18.562], [10.095, 9.633, 16.969], [1.728, 5.163, 12.614], [1.888, 4.434, 14.189], [6.594, 9.186, 17.078], [1.48, 10.021, 18.529], [5.872, 4.649, 13.11], [9.777, 1.948, 14.155], [2.246, 9.762, 13.661], [3.625, 4.863, 17.745], [0.466, 6.669, 16.879], [6.952, 3.549, 15.555]]}, "run_times": ["melt and quench of 2 cells with the learned potential PET-MAD, 64 runs (156 atoms): 1,928 to 7,287 s each on 4 vCPUs (AMD EPYC, Intel Xeon).", "r²SCAN relaxation, 128 runs (156 atoms): 80 to 894 s each on 16 vCPUs (AMD EPYC, Intel Xeon).", "HSE06 single point, 4 runs (156 atoms): 507 to 569 s each on 16 vCPUs (AMD EPYC)."]}